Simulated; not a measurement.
{"stack_from_the_bottom_up": "Si-terminated CoSi2(111) | about 10 Å of melt-quenched TaN | Si-terminated CoSi2(111)", "subject": "The electrical resistance and the adhesion of a thin melt-quenched film between two conductors, as at the floor of a via in a chip's wiring.", "series": ["Conductors on both sides of about 10 Å of melt-quenched TaN (what changes is the conductor)", "Films of melt-quenched TaN between two crystals of Si-terminated CoSi2(111) (what changes is the film's thickness)", "Liners between two crystals of Si-terminated CoSi2(111) (what changes is the liner, which is one sheet, a film of about 1 nm, or a few such films)"], "method": {"structure": "Plane-wave PAW r²SCAN in our DFT code, at 0 K, with a smooth cutoff centred on 510 eV and no spin–orbit coupling. The slab has 206 atoms and 73 Å², with vacuum beyond it and a dipole correction. Its crystals share one plane lattice, at which each bulk was relaxed along the normal. Each lead's outer planes keep that bulk's spacing, and the upper ones move as one block. The rest was relaxed with 12 k-points in the plane and 0.2 eV of Gaussian smearing, without spin.", "search": "The film's atoms were placed at random and heated to 5250 K between frozen leads, at a chosen density, on the learned potential PET-MAD-XS. It was cooled at once or within up to 7 ps (with every mass set to 40 u), and then briefly warmed to 700 K with the leads and its thickness free. Of 45 such quenches, PET-MAD picked the lowest that kept both leads whole and were nowhere much ordered, or else the least ordered. r²SCAN relaxed 3, which can order one further, and its lowest is given. So they're small samples of a very fast quench, chosen against order, and neither the film's lowest form nor a deposited film.", "resistance": "Landauer transmission at zero bias between two semi-infinite perfect crystals, from plane-wave PAW DFT in our DFT code, in r²SCAN, PBEsol and LAK (the meta-GGA of Lebeda, Aschebrock and Kümmel), all on one structure. The junction's potential comes from a slab of 314 atoms, with about 15 Å or more of each crystal, k-points that span 38 Å or more, a Gaussian smearing of 0.1 eV and no search for lower electronic states. Each crystal's potential comes from a bulk run of its own. The plane waves fade out smoothly around 510 eV in r²SCAN, 480 eV in PBEsol and 570 eV in LAK. The conductance per area, G, is averaged over the electrons' energies at 300 K, with the atoms at rest, and is summed over 72 inequivalent k-points in r²SCAN, on a fixed mesh of 14×10. With G₁ and G₂ the perfect crystals' ballistic conductances, the specific resistance is 1/G − (1/G₁ + 1/G₂)/2, a formula that takes the arriving electrons' directions to be randomised. 1 fΩ m² is 10⁻¹⁵ Ω m².", "adhesion": "The stack is parted at the weakest rigid cut that was found, which may run through the film, along one of its faces or just inside a lead. The rigid work of separation leaves each half's atoms as they were. The potentials ranked 78 partings, and r²SCAN their best 3. The relaxed work is the same cut's, and is lowered by any energy that the quenched film frees by rearranging, so that cut or another may relax to much less. The whole film is also parted rigidly from each lead, which strips off any of its light atoms that have bonded to that lead, and can leave one with no neighbour. Each half keeps the stack's plane lattice, and for the relaxed work was shaken and relaxed by r²SCAN, with no search for reconstructions. The energies are single points with 24 k-points and 0.15 eV of smearing, extrapolated to none, each with a search for lower electronic states, which tries other magnetic orders in r²SCAN only. PBEsol and RPBE use r²SCAN's structures, scaled evenly to their own mean volume of the two leads."}, "checks_and_errors": {"resistance": "This method missed its lab check. On sharp joins of 27 pairs of elemental metals, the main method differed from the resistances measured in cold, mostly sputtered multilayers by a factor of 1.8 on average, with 16 too high, and several off by over threefold. A magnet counted by a quarter of the sum of its two spins' resistances. Without the 4 pairs that mix most in those samples the mean factor was 1.6. Where two pairs' measurements differ by over 75%, it ordered them rightly 83% of the time. Through a layer of h-BN it was many orders of magnitude under the one measurement, whose transferred sheet may not have been in clean contact. We found no usable measurement for a conducting liner, a residue or a compound's join. As a second code, SIESTA with TBtrans repeated 88 of our smaller junctions in PBEsol, on the same structures and by the same formula. Of those, 53 had a liner or residue, and 81 were drawn at random. It gave no result on 2 more. It hadn't finished 2 more. Our DFT code's whole resistance differed from SIESTA's by a median 1.9%, and by at most 17%.", "adhesion": "Works of adhesion missed our lab check, on 12 similar pairs, nearly all with Cu. Clean cells at 0 K differed from the measurements, most of which were made hot, by 99% of their size on average (10 too high).", "our_tests_of_these_stacks": "In 12 stacks without a quenched film, longer leads with refined k-points moved the resistance by under 4%, but by 9% through graphene, and in eight denser k-points moved the work by under 1%. The other samples show how much the arrangement matters. No wider repeat or slower quench was tried.", "limits": "Each sample is one small periodic patch, whose atoms are at rest. Semilocal functionals can make an oxide or a nitride conduct too well."}, "layers_in_r²SCAN": {"lower CoSi2": {"crystal": "fluorite", "surface_cells": 6, "principal_strains_in_the_plane_percent": [0.0, 0.0], "strain_along_the_normal_percent": 0.0}, "TaN": {"atoms": {"Ta": 31, "N": 31}, "atoms_per_nm2": 84.5, "range_of_their_heights_A": 8.88}, "upper CoSi2": {"crystal": "fluorite", "surface_cells": 6, "principal_strains_in_the_plane_percent": [0.0, 0.0], "strain_along_the_normal_percent": 0.0, "least_angle_between_its_closest_rows_and_those_of_the_crystal_below_deg": 0, "orientation": "the lower lead's"}}, "resistance": {"by_method": {"r²SCAN": {"specific_resistance_fOhm_m2": 4.63, "conductance_per_fOhm_m2": 0.1711, "perfect_crystal's_ballistic_conductance_per_fOhm_m2": 0.824, "percent_of_channels_reflected": 79.2, "change_in_the_resistance_on_every_other_k_point_percent": -0.2}, "PBEsol": {"specific_resistance_fOhm_m2": 4.31, "conductance_per_fOhm_m2": 0.1814, "perfect_crystal's_ballistic_conductance_per_fOhm_m2": 0.83, "percent_of_channels_reflected": 78.2, "change_in_the_resistance_on_every_other_k_point_percent": 0.0}, "LAK": {"specific_resistance_fOhm_m2": 5.0, "conductance_per_fOhm_m2": 0.1607, "perfect_crystal's_ballistic_conductance_per_fOhm_m2": 0.818, "percent_of_channels_reflected": 80.4, "change_in_the_resistance_on_every_other_k_point_percent": -0.3}}, "range_across_methods_as_percent_of_their_mean": 14.9, "what_it_adds_to_a_via_of_10_by_10_nm_in_r²SCAN_ohm": 46.3}, "adhesion": {"the weakest cut": {"rigid_work_of_separation_J_m2": {"r²SCAN": 3.33, "PBEsol": 3.53, "RPBE": 2.68}, "relaxed_work_of_separation_J_m2": {"r²SCAN": 2.75, "PBEsol": 2.94, "RPBE": 2.1}, "where": "The cut parts the whole film cleanly from the lower lead.", "work_functions_of_the_relaxed_faces_in_r²SCAN_eV": {"lower half": 5.17, "upper half": 3.83}}, "lower CoSi2 | TaN": {"rigid_work_of_parting_the_whole_film_from_that_lead_J_m2": {"r²SCAN": 3.33, "PBEsol": 3.53, "RPBE": 2.68}}, "TaN | upper CoSi2": {"rigid_work_of_parting_the_whole_film_from_that_lead_J_m2": {"r²SCAN": 4.33, "PBEsol": 4.46, "RPBE": 3.66}}}, "other_samples": [{"upper_lead's_orientation": "turned by 180° about the normal from the given form's", "r²SCAN_energy_over_the_given_form_J_m2": 0.164, "r²SCAN_specific_resistance_fOhm_m2": 6.14, "r²SCAN_rigid_work_of_separation_J_m2": 3.5, "r²SCAN_relaxed_work_of_separation_J_m2": 3.3, "notes": ["The film is disordered, apart from any layering.", "The cut leaves the film whole, and tears 12 Si + 6 Co from the lower lead.", "As the halves relaxed, none of the film's 62 atoms moved by over 0.5 Å, and the furthest went 0.1 Å."]}, {"upper_lead's_orientation": "turned by 180° about the normal from the given form's", "r²SCAN_energy_over_the_given_form_J_m2": 0.273, "r²SCAN_specific_resistance_fOhm_m2": 7.23, "r²SCAN_rigid_work_of_separation_J_m2": 3.45, "r²SCAN_relaxed_work_of_separation_J_m2": 3.2, "notes": ["The film is disordered, apart from any layering.", "The cut leaves the film whole, and tears 12 Si + 6 Co from the lower lead.", "As the halves relaxed, none of the film's 62 atoms moved by over 0.5 Å, and the furthest went 0.1 Å."]}], "with_copper_for_comparison": {"Cu(111) | about 10 Å of melt-quenched TaN | Cu(111)": {"specific_resistance_fOhm_m2": {"r²SCAN": 3.24, "PBEsol": 3.06, "LAK": 3.36}, "rigid_work_of_separation_J_m2": {"r²SCAN": 2.69, "PBEsol": 2.88, "RPBE": 2.06}, "notes": ["The cut parts the whole film cleanly from the upper lead."]}}, "bonds_and_charges_in_r²SCAN": {"TaN": {"its_atoms": {"N": {"atoms": 31, "mean_bader_charge_e": -1.73}, "Ta": {"atoms": 31, "mean_bader_charge_e": 1.77}}, "their_neighbours": {"N-N": {"shortest_A": 2.55}, "N-Si": {"shortest_A": 1.8, "within_2.18_A": {"for_each_atom": 0.2, "mean_A": 1.86}}, "N-Co": {"shortest_A": 2.19, "within_2.41_A": {"for_each_atom": 0.0, "mean_A": 2.19}}, "N-Ta": {"shortest_A": 1.93, "within_2.59_A": {"for_each_atom": 4.6, "mean_A": 2.17}}, "Ta-N": {"shortest_A": 1.93, "within_2.59_A": {"for_each_atom": 4.6, "mean_A": 2.17}}, "Ta-Si": {"shortest_A": 2.59, "within_3.07_A": {"for_each_atom": 1.0, "mean_A": 2.8}}, "Ta-Co": {"shortest_A": 2.46, "within_3.3_A": {"for_each_atom": 0.5, "mean_A": 2.82}}, "Ta-Ta": {"shortest_A": 2.67, "within_3.48_A": {"for_each_atom": 6.9, "mean_A": 3.06}}}, "the_leads'_atoms_that_it_touches_beyond_that_range": {"Si": {"atoms": 14, "mean_bader_charge_e": 0.47}, "Co": {"atoms": 12, "mean_bader_charge_e": -1.12}}}, "the leads' deeper relaxed planes": {"lower CoSi2": {"Si": {"atoms": 17, "mean_bader_charge_e": 0.57}, "Co": {"atoms": 6, "mean_bader_charge_e": -1.17}}, "upper CoSi2": {"Si": {"atoms": 17, "mean_bader_charge_e": 0.58}, "Co": {"atoms": 6, "mean_bader_charge_e": -1.17}}}, "net_bader_charge_e_per_nm2": {"lower CoSi2": 1.6, "TaN": 1.7, "upper CoSi2": -3.3}}, "notes": ["The film is disordered, apart from any layering: in its most ordered slice of 16 heavy atoms, the strongest Bragg peak off the normal has 0.69 of a lattice's amplitude, against 0.70 for random places.", "Of its 31 N atoms, the lower lead bonds to 5 and the upper to 1.", "As the halves relaxed, none of the film's 62 atoms moved by over 0.5 Å, and the furthest went 0.3 Å.", "r²SCAN found moments of up to 0.5 μB in the rigid upper half, counting the slab's far faces.", "RPBE found moments of up to 0.3 μB in the rigid upper half, counting the slab's far faces."], "structure": {"about": "The relaxed slab. Its first 36 atoms and its next 36 are perfect crystal, which the lower and the upper lead continue.", "cell_A": [[7.5173, 0.0, 0.0], [1.8793, 9.7653, 0.0], [0.0, 0.0, 47.0]], "atoms_A": [["Si", 7.517, 4.34, 11.103], ["Si", 5.638, 7.595, 11.103], ["Si", 1.879, 1.085, 11.103], ["Si", 3.759, 4.34, 11.103], ["Si", 1.879, 7.595, 11.103], ["Si", 5.638, 1.085, 11.103], ["Co", 7.517, 2.17, 10.336], ["Co", 5.638, 5.425, 10.336], ["Co", 3.759, 8.68, 10.336], ["Co", 3.759, 2.17, 10.336], ["Co", 1.879, 5.425, 10.336], ["Co", 7.517, 8.68, 10.336], ["Si", 1.879, 3.255, 9.569], ["Si", 7.517, 6.51, 9.569], ["Si", 3.759, 0.0, 9.569], ["Si", 5.638, 3.255, 9.569], ["Si", 3.759, 6.51, 9.569], ["Si", 0.0, 0.0, 9.569], ["Si", 5.638, 5.425, 8.034], ["Si", 3.759, 8.68, 8.034], ["Si", 7.517, 2.17, 8.034], ["Si", 1.879, 5.425, 8.034], ["Si", 7.517, 8.68, 8.034], ["Si", 3.759, 2.17, 8.034], ["Co", 5.638, 3.255, 7.267], ["Co", 3.759, 6.51, 7.267], ["Co", 0.0, 0.0, 7.267], ["Co", 1.879, 3.255, 7.267], ["Co", 7.517, 6.51, 7.267], ["Co", 3.759, 0.0, 7.267], ["Si", 7.517, 4.34, 6.5], ["Si", 5.638, 7.595, 6.5], ["Si", 1.879, 1.085, 6.5], ["Si", 3.759, 4.34, 6.5], ["Si", 1.879, 7.595, 6.5], ["Si", 5.638, 1.085, 6.5], ["Si", 3.385, 5.707, 35.021], ["Si", 9.023, 8.962, 35.021], ["Si", 5.265, 2.451, 35.021], ["Si", 7.144, 5.707, 35.021], ["Si", 5.265, 8.962, 35.021], ["Si", 1.506, 2.451, 35.021], ["Co", 1.506, 4.621, 35.788], ["Co", 7.144, 7.877, 35.788], ["Co", 3.385, 1.366, 35.788], ["Co", 5.265, 4.621, 35.788], ["Co", 3.385, 7.877, 35.788], ["Co", 7.144, 1.366, 35.788], ["Si", 1.506, 6.792, 36.555], ["Si", 5.265, 0.281, 36.555], ["Si", 3.385, 3.536, 36.555], ["Si", 5.265, 6.792, 36.555], ["Si", 1.506, 0.281, 36.555], ["Si", 7.144, 3.536, 36.555], ["Si", 5.265, 4.621, 38.09], ["Si", 3.385, 7.877, 38.09], ["Si", 7.144, 1.366, 38.09], ["Si", 1.506, 4.621, 38.09], ["Si", 7.144, 7.877, 38.09], ["Si", 3.385, 1.366, 38.09], ["Co", 3.385, 3.536, 38.857], ["Co", 1.506, 6.792, 38.857], ["Co", 5.265, 0.281, 38.857], ["Co", 7.144, 3.536, 38.857], ["Co", 5.265, 6.792, 38.857], ["Co", 1.506, 0.281, 38.857], ["Si", 3.385, 5.707, 39.624], ["Si", 9.023, 8.962, 39.624], ["Si", 5.265, 2.451, 39.624], ["Si", 7.144, 5.707, 39.624], ["Si", 5.265, 8.962, 39.624], ["Si", 1.506, 2.451, 39.624], ["Si", 3.8, 2.19, 17.082], ["Si", 1.834, 5.254, 17.096], ["Si", 7.501, 8.765, 17.15], ["Si", 7.505, 2.239, 17.124], ["Si", 5.659, 5.335, 17.116], ["Si", 3.854, 8.731, 17.265], ["Co", 5.652, 9.755, 16.554], ["Co", 1.892, 3.194, 16.369], ["Co", 7.494, 6.587, 16.58], ["Co", 1.939, 9.736, 16.652], ["Co", 5.639, 3.251, 16.326], ["Co", 3.708, 6.524, 16.61], ["Si", 5.671, 1.071, 15.674], ["Si", 3.753, 4.364, 15.677], ["Si", 1.88, 7.627, 15.678], ["Si", 1.891, 1.055, 15.662], ["Si", 7.516, 4.361, 15.682], ["Si", 5.606, 7.593, 15.69], ["Si", 1.884, 3.248, 14.105], ["Si", 7.511, 6.522, 14.222], ["Si", 3.769, -0.008, 14.193], ["Si", 5.646, 3.255, 14.079], ["Si", 3.751, 6.513, 14.226], ["Si", 0.017, 0.0, 14.233], ["Co", 1.888, 1.059, 13.393], ["Co", 7.527, 4.366, 13.399], ["Co", 5.627, 7.588, 13.422], ["Co", 5.659, 1.054, 13.405], ["Co", 3.761, 4.37, 13.398], ["Co", 1.879, 7.601, 13.432], ["Si", 3.771, 2.168, 12.643], ["Si", 1.882, 5.446, 12.637], ["Si", 7.515, 8.657, 12.646], ["Si", 7.528, 2.171, 12.634], ["Si", 5.644, 5.437, 12.632], ["Si", 3.758, 8.664, 12.638], ["Si", 7.059, 7.885, 29.034], ["Si", 3.409, 1.344, 28.945], ["Si", 1.545, 4.626, 28.762], ["Si", 3.434, 7.805, 28.847], ["Si", 7.098, 1.409, 28.836], ["Si", 5.251, 4.598, 29.198], ["Co", 5.24, 6.772, 29.779], ["Co", 1.465, 0.275, 29.555], ["Co", 7.182, 3.524, 29.641], ["Co", 1.471, 6.833, 29.591], ["Co", 5.296, 0.284, 29.57], ["Co", 3.357, 3.506, 29.629], ["Si", 5.238, 8.985, 30.425], ["Si", 1.504, 2.426, 30.457], ["Si", 7.193, 5.697, 30.458], ["Si", 9.03, 8.982, 30.434], ["Si", 5.275, 2.419, 30.443], ["Si", 3.292, 5.707, 30.429], ["Si", 1.493, 6.8, 31.923], ["Si", 5.263, 0.276, 31.919], ["Si", 3.369, 3.532, 31.956], ["Si", 5.258, 6.804, 32.04], ["Si", 1.495, 0.281, 31.912], ["Si", 7.157, 3.531, 31.969], ["Co", 7.148, 5.703, 32.734], ["Co", 5.26, 8.992, 32.713], ["Co", 1.507, 2.433, 32.733], ["Co", 3.357, 5.704, 32.718], ["Co", 9.018, 8.959, 32.709], ["Co", 5.262, 2.449, 32.709], ["Si", 7.138, 7.886, 33.482], ["Si", 3.387, 1.374, 33.489], ["Si", 1.5, 4.606, 33.488], ["Si", 3.382, 7.884, 33.482], ["Si", 7.137, 1.357, 33.477], ["Si", 5.251, 4.619, 33.48], ["N", 3.649, 3.593, 20.199], ["Ta", 7.516, 5.318, 22.898], ["Ta", 2.24, 2.698, 24.468], ["Ta", 5.339, 7.173, 22.37], ["N", 2.074, 0.894, 19.76], ["N", 5.273, 1.483, 20.48], ["Ta", 2.612, 6.609, 22.655], ["N", 4.089, 7.07, 24.067], ["Ta", 2.108, 2.799, 19.072], ["Ta", 3.393, 7.488, 25.956], ["Ta", 3.666, 8.72, 20.653], ["N", 7.672, 8.8, 19.063], ["N", 3.2, 1.231, 25.444], ["Ta", 3.69, 5.665, 19.993], ["N", 6.966, 5.564, 26.063], ["Ta", 4.573, 0.482, 26.704], ["Ta", 1.776, 7.395, 18.565], ["Ta", 8.744, 9.444, 23.437], ["Ta", 5.294, 3.036, 19.078], ["Ta", 7.116, 7.642, 25.159], ["N", 8.316, 7.376, 23.264], ["Ta", 4.15, 9.386, 24.231], ["Ta", 7.983, 8.081, 21.144], ["N", 3.675, 5.526, 26.501], ["N", 6.079, 8.772, 23.633], ["Ta", 1.602, 5.143, 25.965], ["N", 1.866, 4.766, 23.893], ["N", 5.522, 2.316, 26.597], ["N", 7.627, 3.556, 21.711], ["N", 0.841, 1.19, 23.859], ["Ta", 2.326, 3.978, 21.833], ["N", 5.839, 8.688, 20.837], ["N", 8.029, 9.665, 25.424], ["Ta", 5.303, 3.155, 21.977], ["N", 6.863, 6.255, 21.145], ["Ta", 7.14, 0.64, 19.403], ["N", 6.233, 3.931, 23.817], ["Ta", 5.481, 6.416, 27.361], ["N", 3.209, 9.462, 26.274], ["N", 3.991, 7.427, 18.58], ["N", 1.459, 7.186, 26.0], ["Ta", 7.588, 4.64, 19.967], ["N", 2.299, 7.151, 20.662], ["Ta", 1.619, 1.434, 27.067], ["Ta", 6.171, 7.136, 19.323], ["N", 7.456, 2.734, 18.949], ["Ta", 5.18, 5.351, 24.829], ["Ta", 6.568, 2.169, 24.818], ["Ta", 4.048, 0.378, 19.085], ["N", 0.7, 3.01, 25.841], ["N", 0.012, 0.005, 21.318], ["N", 6.74, 8.181, 27.228], ["Ta", 4.234, 0.458, 22.218], ["N", 3.357, 2.324, 22.55], ["Ta", 6.843, 3.82, 27.186], ["Ta", 3.97, 3.618, 27.062], ["Ta", 1.413, 1.462, 21.869], ["N", 5.593, 5.16, 18.937], ["Ta", 8.984, 8.912, 27.444], ["N", 4.301, 5.234, 22.04], ["N", 1.829, 5.147, 18.893], ["N", 5.738, 1.437, 23.155]]}, "run_times": ["r²SCAN relaxation of a bulk crystal, in our DFT code (3 atoms): 5 s on 8 vCPUs (AMD EPYC).", "r²SCAN relaxation of the bulk crystals on their common plane lattice, in our DFT code (3 atoms): 11 s on 16 vCPUs (AMD EPYC).", "melting and quenching of the film with the learned potentials PET-MAD-XS and PET-MAD (206 atoms): 1,172 s on 16 vCPUs (Intel Xeon).", "r²SCAN relaxation of the stack, in our DFT code, 3 runs (206 atoms): 58 to 80 s each on one H200.", "r²SCAN single point, in our DFT code, 27 runs (54 to 206 atoms): 22 to 198 s each on one H200.", "search for the weakest rigid cut with the learned potentials PET-MAD-XS and PET-MAD, 3 runs (206 atoms): 161 to 235 s each on 16 vCPUs (AMD EPYC, Intel Xeon).", "r²SCAN relaxation of one of the parted halves, in our DFT code, 6 runs (54 to 152 atoms): 8 to 26 s each on one H200.", "PBEsol relaxation of a bulk crystal, in our DFT code (3 atoms): 8 s on 8 vCPUs (AMD EPYC).", "PBEsol single point, in our DFT code, 7 runs (72 to 206 atoms): 16 to 58 s each on one H200.", "RPBE relaxation of a bulk crystal, in our DFT code (3 atoms): 11 s on 8 vCPUs (AMD EPYC).", "RPBE single point, in our DFT code, 7 runs (72 to 206 atoms): 18 to 64 s each on one H200.", "r²SCAN transmission in our DFT code, 3 runs (314 atoms): 103 to 105 s each on one H200.", "PBEsol transmission in our DFT code (314 atoms): 112 s on one H200.", "LAK transmission in our DFT code (314 atoms): 139 s on one H200."]}